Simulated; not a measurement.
{"formula": "TaPd5P", "space_group": "P4/mmm", "property": "Bader charges", "method": {"name": "r²SCAN, with Bader's analysis of the density", "program": "our DFT code", "known_error": "In our tests on over 100 crystals, our DFT code's and VASP's mean charges of an element differed by 0.01 e in the median, and by about 0.3 e at most, in perchlorates, where our DFT code's match a calculation with all the electrons."}, "notes": ["Sites are numbered by element in the order of the structure's list, and are given only where an element's atoms differ by 0.05 e or more.", "A Bader charge is not an oxidation state: in a salt it's usually smaller, and in an alloy it also counts how the atoms share the space.", "Our own script averages the atoms' charges, and gives any maximum of the density on a bond between two like atoms of a non-metal or metalloid to those atoms.", "Electrons between the atoms, as in an electride, count as an atom's unless the density has a maximum there.", "The values leave out spin–orbit coupling."], "structure": {"cell": {"a": 3.964, "c": 6.798}, "sites": [["Ta", "1a", 0, 0, 0], ["Pd", "1c", 0.5, 0.5, 0], ["Pd", "4i", 0, 0.5, 0.2869], ["P", "1d", 0.5, 0.5, 0.5]], "relaxed_in": "r²SCAN", "starting_structure": "a calculated one from the Alexandria database"}, "values": {"mean_charges_e": {"Ta": 1.61, "Pd": -0.3, "P": -0.11}, "charges_of_unlike_sites_e": {"Pd1": -0.49, "Pd2": -0.25}, "mean_basin_volumes_Å3": {"Ta": 13.2, "Pd": 16.0, "P": 13.4}}, "ground_state": {"method": "r²SCAN", "program": "our DFT code", "energy_above_hull_meV_per_atom": 68, "magnetic_order": "none"}, "run_times": {"this_property": ["Our DFT code, r²SCAN single point with Bader charges (7 atoms, 810 k-points): 38 s on 4 vCPUs (Intel Xeon)."]}}